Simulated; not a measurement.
{"reaction": "SiH2Me2 → SiHMe2 + H", "what": "Loss of H from dimethylsilane as a radical, in the gas", "ligands": {"Me": "methyl"}, "about": "Each species is calculated as one uncharged molecule in vacuum, in its lowest form found, whatever its form in a real solid, liquid or vapour. Molecules are chosen to fill series, and some have never been made.", "series": ["Loss of H from MH2Me2 as a radical, in the gas", "Loss of X from SiMe2X2 as a radical, in the gas", "Loss of H from SiH2Z2 as a radical, in the gas", "Loss of H from SiHₙMe₄₋ₙ as a radical, in the gas"], "method": {"program": "The DFT code, in Gaussian basis sets, with all electrons and scalar relativity (X2C).", "structures": "Shapes, conformers and spins were searched with the learned potential OrbMol-v2. The lowest few of each spin were then relaxed in PBE0-D3(BJ), which also gave the harmonic vibrations. That used x2c-TZVPPall on C and H, and the energies' basis on other atoms.", "energies": "Single points on those structures, each with a search for lower electronic states, in x2c-TZVPPall (quadruple zeta from K on) with added diffuse functions, and with no counterpoise correction. Open shells are unrestricted, and so is a singlet where that lowers it. Each species has the spin that is lowest in ωB97M-V, which is the main method. ωB97M(2) is a double hybrid.", "CCSD(T)": "On restricted Hartree–Fock orbitals, in x2c-TZVPPall, plus MP2's change on going to x2c-QZVPPall with added diffuse functions. Hf to Hg instead have cc-pwCVTZ-PP and cc-pwCVQZ-PP, with core potentials. The valence is correlated, with any shells just under it, and the rest is frozen. It isn't extrapolated to a complete basis.", "thermal_terms": "An ideal gas at 1 bar, of rigid rotors with PBE0-D3(BJ)'s unscaled harmonic vibrations. The entropy of modes under about 100 cm⁻¹ is damped by Grimme's formula. Only one conformer counts, so entropies and free energies of floppy molecules are rough. All the methods share these terms, and the spin–orbit shift.", "charges_and_bond_orders": "Intrinsic charges and spin populations come from the DFT code's own form of intrinsic atomic orbitals, and bond orders are Wiberg–Mayer indices in similar orbitals.", "spin_orbit_coupling": "Only degenerate radicals' first-order lowering is counted, from their PBE0 orbitals, or for a free atom from the DFT code's built-in PBE atom."}, "check_against_measurements": "On 36 measured main-group bond enthalpies (nearly all to H, halogens or alkyls, and none of them to Ga or In), ωB97M-V is off by a mean of 10 kJ/mol (3.1%), and passes the marks that were set beforehand. Its changes between like molecules are 18% off, and 40 of the 40 clear ones have the right sign. The other methods' mean errors are PBE0-D3(BJ) 4.7% on 39, r²SCAN-D4 5.4% on 39, ωB97M(2) 3.3%, CCSD(T) 3.3% on 38. Cases that the two ωB97M functionals were probably fitted to don't count for those.", "check_of_the_search": "Of 139 random reactions that were searched again, with 2.5 times the effort and other random starts, 0 of 263 species and 2 of 32 saddles came out over 4 kJ/mol lower. The largest fall in a barrier was 41 kJ/mol (13%). The reaction enthalpies moved by a mean of 0.1 kJ/mol (0.04%). That leaves out 1 whose repeat hadn't ended.", "products_less_reactants": {"enthalpy_at_298_K_kJ_per_mol": {"ωB97M-V": 395.3, "PBE0-D3(BJ)": 371.0, "r²SCAN-D4": 372.7, "ωB97M(2)": 393.8, "CCSD(T)": 391.6}, "agreement": "The 5 values agree on its sign. They span 24 kJ/mol, or 6% of ωB97M-V's.", "its_parts_kJ_per_mol": {"ωB97M-V electronic energy": 414.0, "spin–orbit shift": 0.0, "PBE0-D3(BJ) zero-point energy": -24.7, "heating to 298 K": 6.0}, "PBE0-D3(BJ)_entropy_at_298_K_J_per_mol_K": 125, "ωB97M-V_Gibbs_energy_at_1_bar_kJ_per_mol": {"298 K": 358, "500 K": 332, "700 K": 305}, "D3(BJ)_dispersion's_part_of_PBE0's_value_kJ_per_mol": 0.8}, "the_broken_bond_in_PBE0-D3(BJ)": {"ligand": "H", "distances_Å": {"Si–H": 1.491}, "bond_order": 0.94, "relaxed_force_constant_N_per_m": 275, "ligand's_intrinsic_charge_e": -0.14, "ligand's_Bader_charge_e": -0.69, "electronic_energy_to_part_the_unrelaxed_fragments_kJ_per_mol": 389, "their_relaxation_afterwards_kJ_per_mol": {"the rest": 0, "the ligand": 0}}, "ceilings_on_the_rate": {"method": "A rough ceiling, as no path was searched: the equilibrium constant, times the rate at which the two products would rejoin if every collision of hard spheres 5 Å across did so, and at most kT/h. A barrier to rejoining, a change of spin or the need to line up makes the real rate lower, perhaps by powers of ten. It's the forward rate alone, in the high-pressure limit, so a small molecule at a reactor's pressure can be far slower, and a surface far faster. The rates aren't checked against measurements, and an error of 10 kJ/mol changes one 8-fold at 300 °C. The methods share their entropies, whose error can be tenfold too, and isn't in the spread.", "200 °C": {"log10_of_the_rate_per_s": {"ωB97M-V": -26.5, "PBE0-D3(BJ)": -23.8, "r²SCAN-D4": -24.0, "ωB97M(2)": -26.3, "CCSD(T)": -26.0}, "spread_across_methods_in_powers_of_ten": 2.7, "in_ωB97M-V": {"set_by": "the products' parting", "ΔH_kJ_per_mol": 398, "log10_of_the_prefactor_of_exp(−ΔH/RT)_per_s": 17.4}}, "300 °C": {"log10_of_the_rate_per_s": {"ωB97M-V": -18.8, "PBE0-D3(BJ)": -16.6, "r²SCAN-D4": -16.8, "ωB97M(2)": -18.7, "CCSD(T)": -18.5}, "spread_across_methods_in_powers_of_ten": 2.2, "in_ωB97M-V": {"set_by": "the products' parting", "ΔH_kJ_per_mol": 399, "log10_of_the_prefactor_of_exp(−ΔH/RT)_per_s": 17.5}}, "400 °C": {"log10_of_the_rate_per_s": {"ωB97M-V": -13.5, "PBE0-D3(BJ)": -11.6, "r²SCAN-D4": -11.7, "ωB97M(2)": -13.4, "CCSD(T)": -13.2}, "spread_across_methods_in_powers_of_ten": 1.9, "in_ωB97M-V": {"set_by": "the products' parting", "ΔH_kJ_per_mol": 400, "log10_of_the_prefactor_of_exp(−ΔH/RT)_per_s": 17.5}}}, "species": [{"species": "SiH2Me2", "name": "dimethylsilane", "formula": "C2H8Si", "spin": "singlet", "starts_relaxed": {"by the learned potential": 16, "by DFT, until clearly higher": 1}, "in_PBE0-D3(BJ)": {"bonds_to_the_centre": [{"ligand": "H", "count": 2, "distances_Å": {"Si–H": 1.491}, "bond_order": 0.94, "relaxed_force_constant_N_per_m": 275, "ligand's_intrinsic_charge_e": -0.14}, {"ligand": "Me", "count": 2, "distances_Å": {"Si–C": 1.871}, "bond_order": 0.93, "relaxed_force_constant_N_per_m": 288, "ligand's_intrinsic_charge_e": -0.28}], "angles_degrees": {"C–Si–C": [111], "C–Si–H": [110], "H–Si–H": [107]}, "centre's_charge_e": {"intrinsic": 0.84, "Bader": 2.77}, "dipole_moment_D": 0.8, "highest_filled_level_eV": -8.82, "orbital_gap_eV": 8.66, "zero_point_energy_kJ_per_mol": 236.2, "entropy_at_298_K_J_per_mol_K": 297, "strongest_harmonic_infrared_bands_[cm⁻¹,km/mol]": [[877, 70], [920, 219], [956, 93], [1276, 45], [2192, 272]], "atoms_Å": "Si 0.000 0.000 0.000; H 0.494 -1.394 -0.186; H -1.256 0.135 -0.792; C -0.367 0.297 1.811; H 0.536 0.181 2.414; H -1.112 -0.409 2.181; H -0.752 1.306 1.969; C 1.277 1.207 -0.643; H 0.927 2.236 -0.537; H 1.488 1.031 -1.699; H 2.215 1.111 -0.091"}}, {"species": "SiHMe2", "name": "hydridodimethylsilicon", "formula": "C2H7Si", "spin": "doublet", "⟨S²⟩_in_ωB97M-V": 0.751, "starts_relaxed": {"by the learned potential": 16, "by DFT, until clearly higher": 1}, "in_PBE0-D3(BJ)": {"bonds_to_the_centre": [{"ligand": "H", "count": 1, "distances_Å": {"Si–H": 1.495}, "bond_order": 0.94, "relaxed_force_constant_N_per_m": 266, "ligand's_intrinsic_charge_e": -0.13}, {"ligand": "Me", "count": 2, "distances_Å": {"Si–C": 1.877}, "bond_order": 0.95, "relaxed_force_constant_N_per_m": 276, "ligand's_intrinsic_charge_e": -0.27}], "angles_degrees": {"C–Si–C": [112], "C–Si–H": [110]}, "centre's_charge_e": {"intrinsic": 0.67, "Bader": 2.06}, "centre's_intrinsic_spin_population": 0.93, "dipole_moment_D": 0.93, "highest_filled_level_eV": -5.51, "orbital_gap_eV": 3.77, "zero_point_energy_kJ_per_mol": 211.5, "entropy_at_298_K_J_per_mol_K": 308, "strongest_harmonic_infrared_bands_[cm⁻¹,km/mol]": [[739, 24], [860, 104], [895, 97], [1265, 26], [2160, 140]], "atoms_Å": "Si 0.000 0.000 0.000; H -1.229 0.478 0.704; C 1.405 1.218 0.251; H 2.295 0.908 -0.300; H 1.670 1.281 1.312; H 1.126 2.216 -0.088; C 0.458 -1.721 0.593; H 0.708 -1.703 1.658; H -0.369 -2.418 0.451; H 1.323 -2.103 0.050"}}, {"species": "H", "name": "hydrogen atom", "formula": "H", "smiles": "[H]", "spin": "doublet", "⟨S²⟩_in_ωB97M-V": 0.75}], "run_times": ["search over shapes, conformers and spins, with the learned potential OrbMol-v2, 2 runs (10 to 11 atoms): 17 to 19 s each on 4 vCPUs (AMD EPYC).", "PBE0-D3(BJ) relaxations and vibrations, in the DFT code, 3 runs (1 to 11 atoms): 4 to 25 s each on 4 vCPUs (AMD EPYC, Intel Xeon).", "single points in four functionals, with PBE0's charges and bond orders, in the DFT code, 3 runs (1 to 11 atoms): 7 to 36 s each on 4 vCPUs (AMD EPYC, Intel Xeon).", "CCSD(T) in a triple-zeta basis, and MP2 in a quadruple-zeta one, in the DFT code, 2 runs (10 to 11 atoms): 11 to 22 s each on 8 vCPUs (AMD EPYC).", "CCSD(T) in a triple-zeta basis, and MP2 in a quadruple-zeta one, in the DFT code (1 atoms): 2 s on 4 vCPUs (AMD EPYC).", "PBE0-D3(BJ) single points of the two unrelaxed fragments, in the DFT code (10 atoms): 7 s on 4 vCPUs (AMD EPYC)."]}